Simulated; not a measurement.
{"formula": "MgFe4B4", "space_group": "P4_2/n", "property": "altermagnetism and spin splitting", "method": {"name": "r²SCAN", "program": "dft", "known_error": "Its classing of a given order agreed with a second analysis for all 137 antiferromagnets in our tests, so it is as sure as the calculated order and structure."}, "notes": ["In the calculated order, spins are opposed in all of the Fe–Fe pairs at 2.46 Å and in none at 2.55 Å. The real crystal's pattern can be another.", "The remaining notes are on the crystal's structure and ground state.", "r²SCAN puts the magnetic metals Cr, Fe and Co too low in energy beside many of their compounds, so one that has been made can seem unstable, most of all where that element is among its competing phases.", "r²SCAN can give a metal moments that are too large, or that the real one lacks, and can choose the wrong order."], "values": {"is_altermagnet": false, "largest_spin_moment_within_a_sphere_μB": 1.61, "best_other_order_less_best_altermagnet_meV_per_magnetic_atom": -70}, "structure": {"origin_choice": 2, "cell": {"a": 6.798, "c": 3.898}, "sites": [["Mg", "2a", 0.25, 0.25, 0.25], ["Fe", "8g", 0.1193, 0.6246, 0.1293], ["B", "8g", 0.0669, 0.9278, 0.1363]], "relaxed_in": "r²SCAN", "starting_structure": "a calculated one from the Alexandria database"}, "ground_state": {"method": "r²SCAN", "program": "dft", "energy_above_hull_meV_per_atom": 82, "magnetic_order": "antiferromagnetic"}, "notes_on_the_results": {"notes": ["It isn't an altermagnet, since a translation takes one spin's atoms to the other's, which makes the two spins' bands the same at every k-point. Of the orders that were searched, the best altermagnet lies 70 meV per Fe higher. That compares the best order of each sort on the structure and k-points of the search's rougher runs, and so leaves out what each gains by relaxing."]}}